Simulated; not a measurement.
{"formula": "ZnAl14Si", "space_group": "Amm2", "property": "optical response and colour of a metal", "method": {"name": "r²SCAN", "program": "dft", "known_error": "In our tests on 21 metals, its reflectance near 633 nm missed the measured one by 4 percentage points in the median, but by 19 to 28 in copper, TiN and AuAl₂, and in an earlier test by 38 in VN."}, "notes": ["The spectrum is that of independent particles, without local fields or spin–orbit coupling. The free electrons' damping isn't calculated, but taken as 0.1 eV. The transitions between bands are smeared by 0.1 eV, and their lifetimes, which would smooth peaks and dips, are left out.", "A reflectance is a flat surface's at normal incidence, and the colour is that of its mirror reflection in daylight. They and ε are means over polarisations. The film is free-standing and has that mean ε, and the sunlight is AM1.5G. The sphere is far smaller than the wavelength, and a value for a range is a mean over photon energy.", "The lowest plasmon is taken as the first energy at which ε₁ rises through zero with an ε₂ under 2, or under 5 if that zero is sharp. The strongest peak of energy loss can lie far higher. Over 8 eV ε₁ often grazes zero, so the plasmon can be many eV wide, and another zero could have counted. Its energy hasn't been tested against measurement."], "structure": {"cell": {"a": 9.201, "b": 5.632, "c": 9.725}, "sites": [["Zn", "2a", 0, 0, 0], ["Al", "2b", 0.5, 0, 0.1693], ["Al", "2b", 0.5, 0, 0.6688], ["Al", "4c", 0.2477, 0, 0.336], ["Al", "4c", 0.2492, 0, 0.8354], ["Al", "4d", 0, 0.2504, 0.7529], ["Al", "4e", 0.5, 0.2499, 0.9195], ["Al", "8f", 0.2469, 0.25, 0.0849], ["Si", "2a", 0, 0, 0.5065]], "relaxed_in": "r²SCAN", "starting_structure": "a calculated one from the Alexandria database"}, "values": {"unscreened_plasma_energy_of_free_electrons_eV": 9.08, "least_unscreened_plasma_energy_over_polarisations_eV": 8.77, "polarisation_of_plasmon_and_onset": "none, as they are those of the mean ε", "lowest_plasmon_eV": 16.14, "interband_onset_eV": null, "reflectance_percent": {"450 nm": 91, "550 nm": 91, "633 nm": 91, "650 nm": 91}, "permittivity_at_633_nm": {"ε1": -61, "ε2": 25}, "interband_ε2": {"0.5 eV": 239, "0.75 eV": 165, "1 eV": 97, "1.25 eV": 71, "1.5 eV": 53, "2 eV": 23, "3 eV": 6.6, "5 eV": 1.3}, "plasmonic_quality_−ε1/ε2_at_633_nm": 2.4, "colour_CIELAB": {"L*": 97, "a*": 0, "b*": 0, "C*": 0}, "sunlight_absorbed_by_an_opaque_piece_percent": 9, "daylight_through_a_10_nm_film_percent": 7, "width_of_hyperbolic_range_eV": 0.0, "absorption_of_a_small_sphere_in_water_um2_per_um3": {"400 to 700 nm": 2.3, "700 to 1350 nm": 0.69}, "mean_interband_ε2_from_800_to_2500_nm": 115}, "ground_state": {"method": "r²SCAN", "program": "dft", "energy_above_hull_meV_per_atom": 62, "magnetic_order": "none"}, "notes_on_the_results": {"notes": ["The free electrons' plasma energy is 9.08 eV (9.6 along a, 8.8 along b and 8.8 along c). With the transitions between bands, the lowest plasmon lies at 16.14 eV, where the mean ε₁ rises through zero and ε₂, with the free electrons' part, is 0.07.", "The mean ε₂ of the transitions between bands is already over 1 at 0.3 eV, the lowest energy that is looked at, so no onset is given. A clear window, in which it stays under 1 just above the plasmon, is looked for only where the plasmon lies under 5 eV.", "The absorption of a small sphere of it in water has no strong, clear peak between 0.5 and 5 eV, but rises to 20 μm² per μm³ by 5 eV. The sphere's plasmon needs ε₁ near −3.5 and a small ε₂."]}, "run_times": {"this_property": ["r²SCAN single point with independent-particle optics (16 atoms, 256 k-points, 111 bands, k·p interpolation between the k-points): 47 s on 16 vCPUs (Intel Xeon)."]}}